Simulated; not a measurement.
{"formula": "Y2Rh5B4", "space_group": "Fmmm", "property": "Bader charges", "method": {"name": "r²SCAN, with Bader's analysis of the density", "program": "our DFT code", "known_error": "In our tests on over 100 crystals, our DFT code's and VASP's mean charges of an element differed by 0.01 e in the median, and by about 0.3 e at most, in perchlorates, where our DFT code's match a calculation with all the electrons."}, "notes": ["Sites are numbered by element in the order of the structure's list, and are given only where an element's atoms differ by 0.05 e or more.", "A Bader charge is not an oxidation state: in a salt it's usually smaller, and in an alloy it also counts how the atoms share the space.", "Our own script averages the atoms' charges, and gives any maximum of the density on a bond between two like atoms of a non-metal or metalloid to those atoms.", "Electrons between the atoms, as in an electride, count as an atom's unless the density has a maximum there."], "structure": {"cell": {"a": 5.428, "b": 9.681, "c": 11.293}, "sites": [["Y", "8i", 0, 0, 0.3576], ["Rh", "4a", 0, 0, 0], ["Rh", "8e", 0.25, 0.25, 0], ["Rh", "8f", 0.25, 0.25, 0.25], ["B", "16m", 0, 0.1562, 0.1328]], "relaxed_in": "r²SCAN", "starting_structure": "a calculated one from the Open Quantum Materials Database"}, "values": {"mean_charges_e": {"Y": 1.78, "Rh": -0.6, "B": -0.14}, "charges_of_unlike_sites_e": {"Rh1": -0.71, "Rh2": -0.42, "Rh3": -0.72}, "mean_basin_volumes_Å3": {"Y": 14.6, "Rh": 16.8, "B": 8.8}}, "ground_state": {"method": "r²SCAN", "program": "our DFT code", "energy_above_hull_meV_per_atom": 0, "magnetic_order": "none"}, "run_times": {"this_property": ["Our DFT code, r²SCAN single point with Bader charges (11 atoms, 9×9×9 k-mesh): 16 s on 16 vCPUs (AMD EPYC)."]}}